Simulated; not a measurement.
{"formula": "GaAsO4", "space_group": "P3_121", "property": "Bader charges", "method": {"name": "r²SCAN, with Bader's analysis of the density", "program": "our DFT code", "known_error": "In our tests on over 100 crystals, our DFT code's and VASP's mean charges of an element differed by 0.01 e in the median, and by about 0.3 e at most, in perchlorates, where our DFT code's match a calculation with all the electrons."}, "notes": ["A Bader charge is not an oxidation state: in a salt it's usually smaller, and in an alloy it also counts how the atoms share the space.", "Our own script averages the atoms' charges, and gives any maximum of the density on a bond between two like atoms of a non-metal or metalloid to those atoms.", "The remaining notes are on the crystal's structure and ground state.", "The gap in r²SCAN is typically 20 to 30% too narrow, by our tests."], "structure": {"cell": {"a": 4.999, "c": 11.441}, "sites": [["Ga", "3a", 0.4511, 0, "1/3"], ["As", "3b", 0.4492, 0, "5/6"], ["O", "6c", 0.0801, 0.6826, 0.2835], ["O", "6c", 0.1015, 0.7044, 0.7949]], "relaxed_in": "r²SCAN", "starting_structure": "a measured one from the Crystallography Open Database"}, "values": {"mean_charges_e": {"Ga": 2.04, "As": 2.91, "O": -1.24}, "mean_basin_volumes_Å3": {"Ga": 8.7, "As": 7.5, "O": 16.6}}, "ground_state": {"method": "r²SCAN", "program": "our DFT code", "energy_above_hull_meV_per_atom": 0, "magnetic_order": "none"}, "run_times": {"this_property": ["Our DFT code, r²SCAN single point with Bader charges (18 atoms, 243 k-points): 16 s on 4 vCPUs (AMD EPYC)."]}}